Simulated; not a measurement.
{"series": "A free film of a compound in the phase non-polar orthorhombic (Pbcn) with (100) faces, 6 layers of cations thick, at +1.5% biaxial strain, bare", "what_changes": "the compound", "about": "These values are gathered from the members' own records, and the series may have further members that aren't given here. A pair of members is compared in the methods that have both. The methods disagree on it if two put it in opposite orders, each by more than any stated margin, and it's otherwise too close to tell if one is within that margin. Signs are counted likewise. A percentage is null where the mean size is within the margin. Agreement between methods doesn't show that they're right.", "quantities": [{"quantity": "the mean surface energy of its two faces, in J/m²", "methods_and_checks": ["Single points, in VASP unless another code is named, on r²SCAN+rVV10 structures that the learned potential PET-MAD searched, at 0 K with static nuclei. One-shot HSE06 is HSE06's energy and levels on r²SCAN+rVV10's orbitals, without self-consistency. r²SCAN+rVV10's bare surface energies, as means over Wulff shapes, against 17 measured on oxides, nearly all by calorimetry on powders: 28% off on average (our mark is 25%), and 7 are too large in size; the changes between them are 79% off (mark 50%), and 37 of 49 go the right way. This missed our marks. The measurements disagree too: monoclinic ZrO2 has 3.45 J/m² by its heat of solution (Radha et al., 2009), and 1.93 by that of adsorbing water (Drazin and Castro, 2015). r²SCAN+rVV10's shifts of the outer atoms, against 18 from diffraction on TiO2, Al2O3, MgO and ZnO: 64% off on average (our mark is 40%), and 12 are too large in size; 16 of 18 have the right sign. This missed our marks. A search with twice the effort, from another seed, found a lower form, by over 0.02 J/m², in 0 of 40 bare films that keep their phase. The largest gain was 0.00 J/m², or 0% of their mean surface energy. The records give the forms so found, but a film with no such start may have missed as much."], "members": [{"member": "HfO2", "note": "A film that we count as having left this phase is 0.26 J/m² lower in r²SCAN+rVV10. Any faces with which it leaves its phase are passed over, so its faces needn't be those that it has at other thicknesses.", "r²SCAN+rVV10": 2.202, "r²SCAN": 1.974, "PBEsol": 1.793, "LDA": 1.977, "one-shot HSE06": 1.807, "HSE06": 1.799}, {"member": "ZrO2", "note": "A film that we count as having left this phase is 0.41 J/m² lower in r²SCAN+rVV10. ZrO2's free Pbcn crystal isn't quite a minimum in r²SCAN+rVV10. Any faces with which it leaves its phase are passed over, so its faces needn't be those that it has at other thicknesses.", "r²SCAN+rVV10": 2.124, "r²SCAN": 1.909, "PBEsol": 1.738, "LDA": 1.939, "one-shot HSE06": 1.776, "HSE06": 1.772}, {"member": "Hf0.5Zr0.5O2", "note": "A film that we count as having left this phase is 0.29 J/m² lower in r²SCAN+rVV10. Any faces with which it leaves its phase are passed over, so its faces needn't be those that it has at other thicknesses.", "r²SCAN+rVV10": 2.122, "r²SCAN": 1.902, "PBEsol": 1.727, "LDA": 1.918, "one-shot HSE06": 1.751, "HSE06": 1.745}], "agreement": {"margin": 0.02, "all methods": {"on_each_member's_sign": {"agree": 3, "disagree": 0}, "on_each_pair's_order": {"agree": 2, "disagree": 0, "too_close_to_tell": 1}}, "r²SCAN against r²SCAN+rVV10": {"on_each_member's_sign": {"agree": 3, "disagree": 0}, "on_each_pair's_order": {"agree": 2, "disagree": 0, "too_close_to_tell": 1}, "mean_difference": -0.221, "mean_absolute_difference_as_percent_of_the_mean_size": 10.3, "mean_absolute_difference_in_changes_between_members_as_percent_of_their_mean_size": 16.2}, "PBEsol against r²SCAN+rVV10": {"on_each_member's_sign": {"agree": 3, "disagree": 0}, "on_each_pair's_order": {"agree": 2, "disagree": 0, "too_close_to_tell": 1}, "mean_difference": -0.397, "mean_absolute_difference_as_percent_of_the_mean_size": 18.5, "mean_absolute_difference_in_changes_between_members_as_percent_of_their_mean_size": 28.7}, "LDA against r²SCAN+rVV10": {"on_each_member's_sign": {"agree": 3, "disagree": 0}, "on_each_pair's_order": {"agree": 2, "disagree": 0, "too_close_to_tell": 1}, "mean_difference": -0.205, "mean_absolute_difference_as_percent_of_the_mean_size": 9.5, "mean_absolute_difference_in_changes_between_members_as_percent_of_their_mean_size": 50.0}, "one-shot HSE06 against r²SCAN+rVV10": {"on_each_member's_sign": {"agree": 3, "disagree": 0}, "on_each_pair's_order": {"agree": 2, "disagree": 0, "too_close_to_tell": 1}, "mean_difference": -0.371, "mean_absolute_difference_as_percent_of_the_mean_size": 17.3, "mean_absolute_difference_in_changes_between_members_as_percent_of_their_mean_size": 58.7}, "HSE06 against r²SCAN+rVV10": {"on_each_member's_sign": {"agree": 3, "disagree": 0}, "on_each_pair's_order": {"agree": 2, "disagree": 0, "too_close_to_tell": 1}, "mean_difference": -0.377, "mean_absolute_difference_as_percent_of_the_mean_size": 17.6, "mean_absolute_difference_in_changes_between_members_as_percent_of_their_mean_size": 63.7}}}, {"quantity": "the film's energy over the compound's usual crystal, in meV per cation", "methods_and_checks": ["Single points, in VASP unless another code is named, on r²SCAN+rVV10 structures that the learned potential PET-MAD searched, at 0 K with static nuclei. One-shot HSE06 is HSE06's energy and levels on r²SCAN+rVV10's orbitals, without self-consistency. r²SCAN+rVV10's bare surface energies, as means over Wulff shapes, against 17 measured on oxides, nearly all by calorimetry on powders: 28% off on average (our mark is 25%), and 7 are too large in size; the changes between them are 79% off (mark 50%), and 37 of 49 go the right way. This missed our marks. The measurements disagree too: monoclinic ZrO2 has 3.45 J/m² by its heat of solution (Radha et al., 2009), and 1.93 by that of adsorbing water (Drazin and Castro, 2015). r²SCAN+rVV10's shifts of the outer atoms, against 18 from diffraction on TiO2, Al2O3, MgO and ZnO: 64% off on average (our mark is 40%), and 12 are too large in size; 16 of 18 have the right sign. This missed our marks. A search with twice the effort, from another seed, found a lower form, by over 0.02 J/m², in 0 of 40 bare films that keep their phase. The largest gain was 0.00 J/m², or 0% of their mean surface energy. The records give the forms so found, but a film with no such start may have missed as much."], "members": [{"member": "HfO2", "note": "A film that we count as having left this phase is 0.26 J/m² lower in r²SCAN+rVV10. Any faces with which it leaves its phase are passed over, so its faces needn't be those that it has at other thicknesses.", "r²SCAN+rVV10": 830.6, "r²SCAN": 726.0, "PBEsol": 712.6, "LDA": 834.0, "one-shot HSE06": 646.8, "HSE06": 644.6}, {"member": "ZrO2", "note": "A film that we count as having left this phase is 0.41 J/m² lower in r²SCAN+rVV10. ZrO2's free Pbcn crystal isn't quite a minimum in r²SCAN+rVV10. Any faces with which it leaves its phase are passed over, so its faces needn't be those that it has at other thicknesses.", "r²SCAN+rVV10": 807.8, "r²SCAN": 717.9, "PBEsol": 704.1, "LDA": 816.2, "one-shot HSE06": 654.7, "HSE06": 657.5}, {"member": "Hf0.5Zr0.5O2", "note": "A film that we count as having left this phase is 0.29 J/m² lower in r²SCAN+rVV10. Any faces with which it leaves its phase are passed over, so its faces needn't be those that it has at other thicknesses.", "r²SCAN+rVV10": 813.8, "r²SCAN": 714.6, "PBEsol": 702.8, "LDA": 822.2, "one-shot HSE06": 642.0, "HSE06": 642.2}], "agreement": {"margin": 3.0, "all methods": {"on_each_member's_sign": {"agree": 3, "disagree": 0}, "on_each_pair's_order": {"agree": 0, "disagree": 2, "too_close_to_tell": 1}}, "r²SCAN against r²SCAN+rVV10": {"on_each_member's_sign": {"agree": 3, "disagree": 0}, "on_each_pair's_order": {"agree": 2, "disagree": 1}, "mean_difference": -97.9, "mean_absolute_difference_as_percent_of_the_mean_size": 12.0, "mean_absolute_difference_in_changes_between_members_as_percent_of_their_mean_size": 64.5}, "PBEsol against r²SCAN+rVV10": {"on_each_member's_sign": {"agree": 3, "disagree": 0}, "on_each_pair's_order": {"agree": 2, "disagree": 0, "too_close_to_tell": 1}, "mean_difference": -111.0, "mean_absolute_difference_as_percent_of_the_mean_size": 13.6, "mean_absolute_difference_in_changes_between_members_as_percent_of_their_mean_size": 62.7}, "LDA against r²SCAN+rVV10": {"on_each_member's_sign": {"agree": 3, "disagree": 0}, "on_each_pair's_order": {"agree": 3, "disagree": 0}, "mean_difference": 6.73, "mean_absolute_difference_as_percent_of_the_mean_size": 0.8, "mean_absolute_difference_in_changes_between_members_as_percent_of_their_mean_size": 21.9}, "one-shot HSE06 against r²SCAN+rVV10": {"on_each_member's_sign": {"agree": 3, "disagree": 0}, "on_each_pair's_order": {"agree": 1, "disagree": 2}, "mean_difference": -170.0, "mean_absolute_difference_as_percent_of_the_mean_size": 20.7, "mean_absolute_difference_in_changes_between_members_as_percent_of_their_mean_size": 134.6}, "HSE06 against r²SCAN+rVV10": {"on_each_member's_sign": {"agree": 3, "disagree": 0}, "on_each_pair's_order": {"agree": 0, "disagree": 2, "too_close_to_tell": 1}, "mean_difference": -169.0, "mean_absolute_difference_as_percent_of_the_mean_size": 20.7, "mean_absolute_difference_in_changes_between_members_as_percent_of_their_mean_size": 156.6}}}, {"quantity": "the film's gap, in eV", "methods_and_checks": ["Single points, in VASP unless another code is named, on r²SCAN+rVV10 structures that the learned potential PET-MAD searched, at 0 K with static nuclei. One-shot HSE06 is HSE06's energy and levels on r²SCAN+rVV10's orbitals, without self-consistency. The crystals' ionisation energies in HSE06, one-shot or self-consistent, against 9 from photoemission on oxides and GaN: 7% off on average (our mark is 10%), and 3 are too large in size; the changes between them are 71% off (mark 50%), and 24 of 27 go the right way. This missed our marks. A search with twice the effort, from another seed, found a lower form, by over 0.02 J/m², in 0 of 40 bare films that keep their phase. The largest gain was 0.00 J/m², or 0% of their mean surface energy. The records give the forms so found, but a film with no such start may have missed as much. One-shot gaps are wider than self-consistent ones by 10% in TiO2, 32% in CeO2, and within 5% of them in our other compounds that had both."], "members": [{"member": "HfO2", "note": "A film that we count as having left this phase is 0.26 J/m² lower in r²SCAN+rVV10. Any faces with which it leaves its phase are passed over, so its faces needn't be those that it has at other thicknesses.", "r²SCAN+rVV10": 4.7, "one-shot HSE06": 5.79, "HSE06": 5.71}, {"member": "ZrO2", "note": "A film that we count as having left this phase is 0.41 J/m² lower in r²SCAN+rVV10. ZrO2's free Pbcn crystal isn't quite a minimum in r²SCAN+rVV10. Any faces with which it leaves its phase are passed over, so its faces needn't be those that it has at other thicknesses.", "r²SCAN+rVV10": 4.65, "one-shot HSE06": 5.74, "HSE06": 5.66}, {"member": "Hf0.5Zr0.5O2", "note": "A film that we count as having left this phase is 0.29 J/m² lower in r²SCAN+rVV10. Any faces with which it leaves its phase are passed over, so its faces needn't be those that it has at other thicknesses.", "r²SCAN+rVV10": 4.67, "one-shot HSE06": 5.85, "HSE06": 5.73}], "agreement": {"margin": 0.05, "all methods": {"on_each_member's_sign": {"agree": 3, "disagree": 0}, "on_each_pair's_order": {"agree": 0, "disagree": 0, "too_close_to_tell": 3}}, "one-shot HSE06 against r²SCAN+rVV10": {"on_each_member's_sign": {"agree": 3, "disagree": 0}, "on_each_pair's_order": {"agree": 0, "disagree": 0, "too_close_to_tell": 3}, "mean_difference": 1.12, "mean_absolute_difference_as_percent_of_the_mean_size": 24.0, "mean_absolute_difference_in_changes_between_members_as_percent_of_their_mean_size": null}, "HSE06 against r²SCAN+rVV10": {"on_each_member's_sign": {"agree": 3, "disagree": 0}, "on_each_pair's_order": {"agree": 0, "disagree": 0, "too_close_to_tell": 3}, "mean_difference": 1.03, "mean_absolute_difference_as_percent_of_the_mean_size": 22.0, "mean_absolute_difference_in_changes_between_members_as_percent_of_their_mean_size": null}}}, {"quantity": "the crystal's ionisation energy through the film's faces, as their mean, in eV", "methods_and_checks": ["Single points, in VASP unless another code is named, on r²SCAN+rVV10 structures that the learned potential PET-MAD searched, at 0 K with static nuclei. One-shot HSE06 is HSE06's energy and levels on r²SCAN+rVV10's orbitals, without self-consistency. The crystals' ionisation energies in HSE06, one-shot or self-consistent, against 9 from photoemission on oxides and GaN: 7% off on average (our mark is 10%), and 3 are too large in size; the changes between them are 71% off (mark 50%), and 24 of 27 go the right way. This missed our marks. A search with twice the effort, from another seed, found a lower form, by over 0.02 J/m², in 0 of 40 bare films that keep their phase. The largest gain was 0.00 J/m², or 0% of their mean surface energy. The records give the forms so found, but a film with no such start may have missed as much. One-shot gaps are wider than self-consistent ones by 10% in TiO2, 32% in CeO2, and within 5% of them in our other compounds that had both."], "members": [{"member": "HfO2", "note": "A film that we count as having left this phase is 0.26 J/m² lower in r²SCAN+rVV10. Any faces with which it leaves its phase are passed over, so its faces needn't be those that it has at other thicknesses.", "r²SCAN+rVV10": 8.13, "one-shot HSE06": 8.87, "HSE06": 8.87}, {"member": "ZrO2", "note": "A film that we count as having left this phase is 0.41 J/m² lower in r²SCAN+rVV10. ZrO2's free Pbcn crystal isn't quite a minimum in r²SCAN+rVV10. Any faces with which it leaves its phase are passed over, so its faces needn't be those that it has at other thicknesses.", "r²SCAN+rVV10": 7.79, "one-shot HSE06": 8.55, "HSE06": 8.55}, {"member": "Hf0.5Zr0.5O2", "note": "A film that we count as having left this phase is 0.29 J/m² lower in r²SCAN+rVV10. Any faces with which it leaves its phase are passed over, so its faces needn't be those that it has at other thicknesses.", "r²SCAN+rVV10": 7.98, "one-shot HSE06": 8.72, "HSE06": 8.72}], "agreement": {"margin": 0.05, "all methods": {"on_each_member's_sign": {"agree": 3, "disagree": 0}, "on_each_pair's_order": {"agree": 3, "disagree": 0}}, "one-shot HSE06 against r²SCAN+rVV10": {"on_each_member's_sign": {"agree": 3, "disagree": 0}, "on_each_pair's_order": {"agree": 3, "disagree": 0}, "mean_difference": 0.747, "mean_absolute_difference_as_percent_of_the_mean_size": 9.4, "mean_absolute_difference_in_changes_between_members_as_percent_of_their_mean_size": 5.9}, "HSE06 against r²SCAN+rVV10": {"on_each_member's_sign": {"agree": 3, "disagree": 0}, "on_each_pair's_order": {"agree": 3, "disagree": 0}, "mean_difference": 0.747, "mean_absolute_difference_as_percent_of_the_mean_size": 9.4, "mean_absolute_difference_in_changes_between_members_as_percent_of_their_mean_size": 5.9}}}, {"quantity": "the mean surface stress, in N/m", "methods_and_checks": ["Single points, in VASP unless another code is named, on r²SCAN+rVV10 structures that the learned potential PET-MAD searched, at 0 K with static nuclei. One-shot HSE06 is HSE06's energy and levels on r²SCAN+rVV10's orbitals, without self-consistency. It hasn't been checked against measurements. A search with twice the effort, from another seed, found a lower form, by over 0.02 J/m², in 0 of 40 bare films that keep their phase. The largest gain was 0.00 J/m², or 0% of their mean surface energy. The records give the forms so found, but a film with no such start may have missed as much."], "members": [{"member": "HfO2", "note": "A film that we count as having left this phase is 0.26 J/m² lower in r²SCAN+rVV10. Any faces with which it leaves its phase are passed over, so its faces needn't be those that it has at other thicknesses.", "r²SCAN+rVV10": -2.89}, {"member": "ZrO2", "note": "A film that we count as having left this phase is 0.41 J/m² lower in r²SCAN+rVV10. ZrO2's free Pbcn crystal isn't quite a minimum in r²SCAN+rVV10. Any faces with which it leaves its phase are passed over, so its faces needn't be those that it has at other thicknesses.", "r²SCAN+rVV10": -2.08}, {"member": "Hf0.5Zr0.5O2", "note": "A film that we count as having left this phase is 0.29 J/m² lower in r²SCAN+rVV10. Any faces with which it leaves its phase are passed over, so its faces needn't be those that it has at other thicknesses.", "r²SCAN+rVV10": -2.62}]}]}